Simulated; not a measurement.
{"formula": "HfTiF6", "space_group": "R-3m", "property": "band gap", "method": {"name": "HSE06, without phonons or spin–orbit coupling, but for the values that name the coupling", "program": "dft", "known_error": "In our tests on 44 magnetic insulators of 3d metals, HSE06 missed the measured gap, mostly an edge of absorption, by 0.7 eV on average, and was usually too wide."}, "notes": ["Whether the gap is direct is judged in the zone of the magnetic cell, which is twice as large as the crystal's primitive cell and folds its bands.", "Excitations within a partly filled d shell can absorb light far below this gap.", "That is with the moments along c, and is only an estimate, since a magnet's band edges may be other states in the two methods.", "The remaining notes are on the crystal's structure and ground state.", "r²SCAN+U can choose the wrong magnetic order, or give one to a crystal that really has none.", "With a U, an order of the d orbitals can distort a crystal far more than it really does."], "structure": {"cell": {"a": 5.86, "c": 14.165}, "sites": [["Hf", "3a", 0, 0, 0], ["Ti", "3b", 0, 0, 0.5], ["F", "18h", 0.1611, 0.8389, 0.0815]], "relaxed_in": "r²SCAN+U (U = 1.4 eV on Ti)", "starting_structure": "a calculated one from the Materials Cloud three-dimensional crystals database, as copied in the data set Massive Atomic Diversity"}, "values": {"band_gap_eV": 2.59, "gap_type": "indirect", "least_direct_gap_eV": 2.75, "band_gap_with_spin_orbit_eV": 2.58, "sizes_of_the_largest_moments_within_atomic_spheres_μB": {"Ti": 1.42}}, "ground_state": {"method": "r²SCAN+U", "program": "dft", "energy_above_hull_meV_per_atom": 33, "band_gap_eV": 1.89, "band_gap_with_spin_orbit_eV": 1.88, "magnetic_order": "antiferromagnetic"}, "notes_on_the_results": {"notes": ["The gap with spin–orbit coupling is HSE06's, less the 0.01 eV that the coupling takes from the gap in r²SCAN+U on this structure.", "The remaining notes are on the crystal's structure and ground state.", "The crystal's structure is within 0.1 Å of space group Fm-3m.", "The crystal's relaxation began in space group Fm-3m with 8 atoms in the primitive cell, and didn't keep that symmetry."]}, "run_times": {"this_property": ["HSE06 single point with band energies, with its SCF unconverged, 2 runs (16 atoms, 24 k-points, bands at 2 k-points, spin-polarised): 60 s to 1.8 min each on 16 vCPUs (Intel Xeon).", "PBEsol+U single point, 2 runs (16 atoms, 15 k-points, spin-polarised): 6 to 21 s each on 4 vCPUs (AMD EPYC).", "PBEsol+U single point (16 atoms, 15 k-points, spin-polarised): 39 s on 16 vCPUs (AMD EPYC).", "PBEsol+U search for the lowest filling of the orbitals (16 atoms, 15 k-points, spin-polarised, light settings): 73 s on 4 vCPUs (AMD EPYC).", "HSE06 single point with band energies (16 atoms, 24 k-points, bands at 2 k-points, spin-polarised): 31 min on 16 vCPUs (AMD EPYC).", "Together these used 9.3 vCPU-hours."]}}